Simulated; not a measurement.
{"formula": "Bi2CoAlO6", "space_group": "R3", "property": "piezoelectric response", "method": {"name": "r²SCAN+U (U = 2.3 eV on Co), from the Berry phases and stresses of strained cells, the Born charges and the vibrations at Γ, at 0 K", "program": "dft", "known_error": "In our tests of r²SCAN on three crystals like wurtzite, d₃₃ was 2 to 20% from the measured one, and a soft crystal's coefficients, or those whose electrons' and atoms' parts largely cancel, can be much further off."}, "notes": ["The coefficients are the independent ones of one domain, in Voigt's notation, with x along a and y in the plane of a and b. e is for a held strain, and d for a free crystal. Both change sign in the inverted crystal.", "The values leave out spin–orbit coupling.", "The remaining notes are on the crystal's structure and ground state.", "In a compound of low-spin Fe, Co or Ni without moments, the gap in r²SCAN+U can be too wide as well as too narrow."], "structure": {"cell": {"a": 5.378, "c": 13.248}, "sites": [["Bi", "3a", 0, 0, 0], ["Bi", "3a", 0, 0, 0.4981], ["Al", "3a", 0, 0, 0.2277], ["Co", "3a", 0, 0, 0.723], ["O", "9b", 0.1233, 0.3438, 0.2986], ["O", "9b", 0.1236, 0.7761, 0.7988]], "relaxed_in": "r²SCAN+U (U = 2.3 eV on Co)", "starting_structure": "a guess, made by putting other elements into a known structure and scaling its cell"}, "values": {"largest_longitudinal_e_C_per_m2": 4.98, "largest_longitudinal_d_pC_per_N": 30.7, "largest_shear_d_pC_per_N": 57.0, "size_of_hydrostatic_d_pC_per_N": 21.0, "largest_longitudinal_g_mV_m_per_N": 56.5, "largest_thickness_coupling_k2_percent": 24.1, "largest_shear_thickness_coupling_k2_percent": 23.9, "largest_clamped_film_e31f_C_per_m2": 3.18, "largest_harvesting_figure_GPa": 15.3, "e_C_per_m2": {"e11": 0.05, "e14": -0.17, "e15": 3.32, "e22": 1.23, "e31": 1.94, "e33": 4.28}, "d_pC_per_N": {"d11": 2.0, "d14": -1.5, "d15": 50.4, "d22": 13.2, "d31": 1.6, "d33": 17.8}, "elastic_constants_GPa": {"C11": 305, "C12": 130, "C13": 69.9, "C33": 228, "C44": 77.5, "C14": 21.4, "C15": -5.3}}, "ground_state": {"method": "r²SCAN+U", "program": "dft", "energy_above_hull_meV_per_atom": 89, "magnetic_order": "none"}, "notes_on_the_results": {"notes": ["The longitudinal e is largest in size along (x, y, z) = (0.00, 0.69, 0.72), at +4.98 C/m². Of that, −0.13 comes from the electrons with the atoms held, and +5.11 from the atoms' shifts.", "A plate's most nearly longitudinal thickness vibration has a coupling k² of up to 24.1%, with the plate's normal along (x, y, z) = (0.00, 0.49, 0.87). Along it, the static permittivity with the cell held is 36.5, and the stiffness against stretching is 223 GPa. A shear thickness vibration's k² is up to 23.9%, with the normal along (x, y, z) = (0.81, 0.58, 0.10). Its motion is along (x, y, z) = (−0.16, −0.03, 0.99), with an e of 3.40 C/m² in size and a stiffness at zero field of 73.3 GPa. The static permittivity along that normal is 56.9.", "In a film that its substrate holds in the plane, the transverse coefficient e₃₁,f, which is the charge on its faces for a stretch in the plane, is up to 3.18 C/m² in size, with the film's normal along (x, y, z) = (−0.03, 1.00, 0.06). With that normal, e₃₁,f is −3.18 C/m² for a stretch along (x, y, z) = (1.00, 0.04, −0.07), against −0.80 for one across that. Of the −3.18, −0.25 comes from the electrons with the atoms held, and −2.93 from the atoms' shifts, to which the vibration at 131 cm⁻¹ (44% Bi, 37% O and 14% Co, by kinetic energy) gives −1.72. The harvesting figure e₃₁,f²/ε is up to 15.3 GPa, with the normal along (x, y, z) = (−0.03, 1.00, 0.09), where the film's relative permittivity is 74.5.", "In size, the largest longitudinal d is 30.7 pC/N, along (x, y, z) = (−0.04, 0.82, 0.57). The largest voltage coefficient g of a plate with electrodes on its faces, which is d over the free crystal's permittivity, both along its normal, is 56.5 mV m/N, along (x, y, z) = (0.00, 0.61, 0.80). The largest shear coefficient of any cut is 57.0 pC/N in size, with the field along (x, y, z) = (0.45, 0.89, 0.00), and the shear in a plane that contains the field. The hydrostatic coefficient, which is the polarisation that an equal pressure on all sides gives, is 21.0 pC/N in size. For a field along the polar axis, in whichever sense gives the larger result, the least of the three principal strain coefficients is 1.6 pC/N, so the crystal swells in every direction."]}, "run_times": {"this_property": ["r²SCAN+U DFPT Γ-point phonons, permittivity and Born charges with their ground state (10 atoms, 5×5×5 k-mesh, further k-points of its own for the field's response): 32 s on 16 vCPUs (Intel Xeon).", "r²SCAN+U single point with Berry-phase polarisation, 5 runs (10 atoms, 5×5×5 k-mesh): 16 to 31 s each on 4 vCPUs (Intel Xeon), summing to 2.3 min.", "Together these used 18 vCPU-minutes."]}}